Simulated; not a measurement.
{"formula": "LaNiPdSi2", "space_group": "I-4m2", "property": "plasma frequency and Fermi velocity", "method": {"name": "r²SCAN", "program": "The DFT code and BoltzTraP2 26.3.1", "known_error": "In our tests on 28 metals, its plasma frequencies missed the measured ones by 13% in the median and were mostly too high, most of all in the magnets Fe and FeSn, at 1.7 and 2.6 times the measured."}, "notes": ["BoltzTraP2 interpolated the bands from 264 irreducible k-points. The sums over the Fermi surface are at 300 K, without spin–orbit coupling. The plasma frequency is Drude's, unscreened. All electrons are taken to have one mean free path λ, which isn't calculated. Correlations that make electrons heavier are left out."], "structure": {"cell": {"a": 4.206, "c": 9.8}, "sites": [["La", "2a", 0, 0, 0], ["Ni", "2c", 0, 0.5, 0.25], ["Pd", "2d", 0, 0.5, 0.75], ["Si", "4e", 0, 0, 0.3731]], "relaxed_in": "r²SCAN", "starting_structure": "a calculated one from the Alexandria database"}, "values": {"plasma_frequency_eV": 4.81, "rms_fermi_velocity_1e5_m_per_s": 4.9, "resistivity_times_mean_free_path_1e-16_ohm_m2": 11.5, "lowest_plasma_frequency_eV": 4.3, "highest_plasma_frequency_eV": 5.68, "resistivity_times_mean_free_path_along_best_axis_1e-16_ohm_m2": 8.92, "resistivity_times_mean_free_path_along_worst_axis_1e-16_ohm_m2": 13.4}, "ground_state": {"method": "r²SCAN", "program": "dft", "energy_above_hull_meV_per_atom": 32, "magnetic_order": "none"}, "notes_on_the_results": {"notes": ["The plasma frequency is 4.30 eV in the ab plane and 5.68 along c, with a root mean square of 4.81. On their own k-mesh, these sums have 0.64 states per eV and atom at the Fermi level.", "The resistivity times λ is 13.4 × 10⁻¹⁶ Ω m² in the ab plane and 8.92 along c, with a harmonic mean of 11.5."]}, "run_times": {"this_property": ["r²SCAN single point with band energies, 3 runs (5 atoms, 512 k-points): from 15 s (bands at 89 k-points) to 25 s (bands at 320 k-points) on 4 vCPUs (AMD EPYC), summing to 62 s.", "BoltzTraP2, band interpolation and Boltzmann transport, 2 runs (5 atoms, 4 bands): 8 s (89 irreducible k-points) and 8 s (264 irreducible k-points) on 4 vCPUs (AMD EPYC).", "Together these used 5.2 vCPU-minutes."]}}